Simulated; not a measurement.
{"formula": "CuP2Se", "space_group": "Pbca", "property": "point defect", "of": {"defect": "Br on Se's site"}, "method": {"name": "DD-RSH-CAM supercell at one k-point, with the atoms held where r²SCAN+rVV10 left them after a search in PBEsol, and corrected for its size", "program": "VASP 6.6.1, with our DFT code for the band gap and the permittivities, and pydefect 0.10.1 for the correction", "known_error": "Seventeen donors' levels were 0.19 eV from measured ones on average, but the six deeper than 0.1 eV were 0.4 off and the worst 1.7."}, "notes": ["Charges from +1 to −1 were calculated, in a supercell of 128 atoms whose images lie 12.9 Å apart. There, at one mean-value k-point, away from Γ, VASP relaxed eleven defect structures with PBEsol, and then, with r²SCAN+rVV10, the best at each charge that the defect held. A relaxation stops, often at its first step in the second functional, once it is predicted to gain under 4 meV more in the first or 8 meV in the second, and that gain is counted. One that runs out of steps may have up to 50 meV left. The size correction (after Kumagai and Oba) uses a static permittivity of 10.3 to 14.8 by axis.", "Only the nearest neighbours are listed, so longer bonds may be left out.", "The remaining notes are on the crystal's structure and ground state.", "r²SCAN+rVV10 puts Cu's and Ag's filled d levels too high, so such a compound's gap is typically 0.6 to 1.1 eV too narrow, and can close."], "caution": "Some of these results are doubtful; see the notes after them.", "values": {"host_band_gap_eV": 1.51, "stable_charges": [0, -1], "further_charges_may_be_stable": true, "transition_levels": [{"charges": "0/-1", "above_valence_band_eV": 0.88, "below_conduction_band_eV": 0.63}]}, "structure": {"cell": {"a": 5.596, "b": 6.492, "c": 16.638}, "sites": [["Cu", "8c", 0.1613, 0.0742, 0.1205], ["P", "8c", 0.1975, 0.7161, 0.4072], ["P", "8c", 0.1959, 0.52, 0.996], ["Se", "8c", 0.0095, 0.7447, 0.6807]], "relaxed_in": "r²SCAN+rVV10", "starting_structure": "a calculated one from the Materials Cloud three-dimensional crystals database, as copied in the data set Massive Atomic Diversity"}, "ground_state": {"method": "r²SCAN+rVV10", "program": "our DFT code", "energy_above_hull_meV_per_atom": 0, "magnetic_order": "none"}, "notes_on_the_results": {"notes": ["VASP then ran DD-RSH-CAM on three of the defect's structures and on the perfect cell, with the atoms held. Those are the states that were stable in r²SCAN or might become so, and the hybrid hasn't tested any other charge. The valence-band top is the perfect cell's highest level, moved by r²SCAN's step from its k-point to the true top, and the gap of 1.5 eV is DD-RSH-CAM's by our DFT code. DD-RSH-CAM's share of exact exchange falls from 100% at short range to 8% at long range, which is the inverse of the crystal's electronic permittivity, and is half way between at 0.4 Å. In our tests DD-RSH-CAM gives Cu₂O its measured gap, but makes those of CuCl, CuBr and CuI 0.5 to 0.8 eV too wide.", "A charge of +1 isn't counted, since its last carriers may belong to the host, and stay near the defect only in so small a cell. But it may be a real state of the defect.", "As the Fermi level rises through the gap, the defect's charge seems to go from +1 to 0, then −1. (+1/0) isn't settled, and came out 0.38 eV above the valence-band top and 1.13 eV below the conduction-band bottom. (0/−1) lies 0.88 eV above the valence-band top and 0.63 eV below the conduction-band bottom.", "Counting from the valence-band top, the study from r²SCAN+rVV10's energies, in HSE06's gap of 1.5 eV, has (0/−1) at 0.39 eV. That puts (0/−1) 1.07 eV below HSE06's conduction-band bottom. Not all of that study's levels are settled.", "At a charge of +1, it has 2 Cu at 2.44 to 2.60 Å and 1 P at 2.64 Å, where Se had 1 P at 2.29 Å and 2 Cu at 2.40 to 2.45 Å. At a charge of 0, with one unpaired electron and 59% of the atoms' spin on one P and one Br, it has 2 Cu at 2.40 to 2.49 Å, where Se had 1 P at 2.29 Å and 2 Cu at 2.40 to 2.45 Å (of which 1 P is now 2.94 Å away), and lies 0.4 Å off the site. At a charge of −1, it has 2 Cu at 2.40 to 2.46 Å, where Se had 1 P at 2.29 Å and 2 Cu at 2.40 to 2.45 Å (of which 1 P is now 3.15 Å away), and lies 0.6 Å off the site.", "At a charge of +1, DD-RSH-CAM leaves a force of 0.7 eV/Å, net of any in the perfect cell, on an atom, so that state might gain up to some tenths of an eV by relaxing.", "At a charge of −1 at least one starting structure didn't settle, or rearranged the whole cell, and is left out."]}, "run_times": {"this_property": ["Our DFT code, r²SCAN DFPT permittivity and Born charges with their ground state (32 atoms, 40 k-points, further k-points of its own for the field's response): 2.6 min on 16 vCPUs (AMD EPYC).", "Our DFT code, RPA@r²SCAN dielectric matrix at one q-point with its ground state (32 atoms, 2 k-points, 2,522 empty bands, 100 eV screening cutoff): 2.7 min on 16 vCPUs (AMD EPYC).", "Our DFT code, DD-RSH-CAM single point (32 atoms, 30 k-points): 6.1 min on 32 vCPUs (AMD EPYC).", "Our DFT code, DD-RSH-CAM's screened stand-in single point with band energies (32 atoms, 30 k-points, bands at 4 k-points): 1.8 h on 32 vCPUs (AMD EPYC).", "Our DFT code, r²SCAN single point (32 atoms, 18 k-points): 38 s on 4 vCPUs (Intel Xeon).", "Our DFT code, r²SCAN single point (32 atoms, 72 k-points): 14 s on 16 vCPUs (AMD EPYC).", "Our DFT code, r²SCAN single point with band energies, 3 runs (32 atoms, 40 k-points): from 19 s (bands at 23 k-points) to 37 s (bands at 79 k-points) on 16 vCPUs (AMD EPYC), summing to 80 s.", "Our DFT code, HSE06 single point with band energies (32 atoms, 30 k-points, bands at 4 k-points): 69 min on 32 vCPUs (AMD EPYC).", "Our DFT code, r²SCAN single point with band energies (32 atoms, 36 k-points, bands at 4 k-points): 17 s on 16 vCPUs (AMD EPYC).", "Our DFT code, r²SCAN DFPT Γ-point phonons, permittivity and Born charges with their ground state (32 atoms, 40 k-points, further k-points of its own for the field's response): 4.0 min on 16 vCPUs (AMD EPYC).", "pydefect, finite-size charge corrections, 12 runs: 2 to 3 s each on 4 vCPUs, summing to 32 s.", "Its runs, timed or not, include those on the perfect crystal, and the semilocal search for the defect's structures."]}}